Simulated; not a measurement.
{"what": "The passage of one Pb atom through monolayer 1H-TaS₂ with no defect.", "series": ["Metals through monolayer 1H-TaS₂ with no defect (the metal changes)", "Pb through openings in monolayer 1H-TaS₂ (the opening changes)", "Pb through sheets with no defect (the sheet changes)"], "method": "Plane-wave PAW DFT in our DFT code, with a smooth cutoff about 330 eV, Gaussian smearing of 0.1 eV, a dipole correction and a search for lower electronic states at each minimum and top. Structures, and every value that names no other method, are from rev-vdW-DF2 on a shifted 2×2 k-mesh, at its own lattice constant. The values of r²SCAN+rVV10, RPBE are single points at those structures, and not their own minima or saddles. RPBE has no dispersion. In our tests r²SCAN+rVV10 made cells of this sheet magnetic with no guest, which is probably false and makes that method's values noisy. Each value under energies includes the change that rev-vdW-DF2 gave on a shifted 4×4 k-mesh. The periodic cell is neutral, with one guest, and the sheet free-standing, with no substrate, metal film or field. Energies are static, with no zero-point or thermal terms, and with collinear spin and no spin–orbit coupling.", "search": "The learned potential PET-MAD-S 1.6 proposed the structures: it dropped the atom on up to ten spots of each face (or of one, where they're alike) and put it at 16 random places in the sheet, all within 2.5 Å of the cell's middle, and relaxed 8 ways through, of which 3 had their minima relaxed in DFT. The minima and tops given here were then relaxed in rev-vdW-DF2, with every atom free and the cell fixed, the tops by a climbing elastic band. The atom was also dropped on any of the usual sites that those lacked in rev-vdW-DF2 itself. The path is the lowest over all those hops, which may be joined through copies by symmetry. Hops that looked far lower than the highest weren't climbed. No path was tried on which the atom stays behind in place of one of the sheet's, so a lower route may exist.", "lab_check": "The barriers are unchecked, as we found no measured one for a metal's passage through a known opening. Against related measurements, mostly on supported sheets or bulk crystals, r²SCAN+rVV10 missed two of our marks. Taking a top under the free atom's energy plus 0.3 eV as passable, it gave 4 of 5 reported outcomes (3 of them inferred with DFT's help), but not the only one that was blocked, Au at bilayer silica. For K on graphene it gave a binding 46% (0.46 eV) stronger, and a height just over 7% lower, than those on graphite, against marks of 25% and 7%. It met our marks on 6 bond lengths in graphene's holes (1.2% off on average; 4 are EXAFS fits of N-doped carbon powders) and on adatoms' sites and magnetism (5 of 6 right, but not Co's site).", "known_errors": "The search can miss a lower path or minimum. A second one, with other random starts and twice the effort, moved 5 of 58 random cases' barriers by over 0.1 eV: one down by 0.4 eV (53%), and four up by 8 to 14%. Another learned potential led DFT to a barrier over 0.1 eV lower in 2 of 27 (by 4 to 5%), and to such a deeper minimum in 1 of 28 (by 7% of its binding). Cells about twice as large moved 10 barriers by 0.05 eV on average (1.5% of their mean, but 45% of the smallest), and their binding energies by up to 7%, though the cases that depend most on the k-mesh weren't among them. In 4 cases VASP, on the same structures, differed by up to 0.02 eV in the barrier (at most 8%) and up to 0.13 eV in the binding energy (29% of that one).", "definitions": "A minimum counts if the guest has pulled none of the sheet's atoms from its place, or else only where no other was found. A landing is the lowest such one that an atom dropped from that side relaxed into, which can lie within the sheet, or at which the proposed paths stopped at over 2.1 Å from the middle on that side, if the way from there has the same top. A barrier is the path's top over that landing, so it leaves out the energy to get away again afterwards. The binding energy is the free atom's and the empty sheet's, less that of the deepest minimum that counts, which needn't lie on the path. A height is over the sheet's middle plane, as that lies about the atom. The solid metal is fcc Pb.", "empty_sheet": {"cell": "Ta16S32", "unstrained_lattice_constant_A": 3.325, "faces_are_alike": true, "widest_straight_channel_radius_to_the_nuclei_A": 1.92, "cell_moment_muB": {"rev-vdW-DF2": 0.0, "r²SCAN+rVV10": 0.02, "RPBE": 0.05}, "work_function_of_the_upper_face_eV": 6.12}, "free_atom_moment_muB": {"rev-vdW-DF2": 2.0, "r²SCAN+rVV10": 2.0, "RPBE": 2.0}, "energies": {"barrier_from_above_eV": {"rev-vdW-DF2": 6.4, "r²SCAN+rVV10": 6.68, "RPBE": 6.47}, "binding_energy_eV": {"rev-vdW-DF2": 3.78, "r²SCAN+rVV10": 3.41, "RPBE": 3.0}, "top_over_the_free_atom_eV": {"rev-vdW-DF2": 2.62, "r²SCAN+rVV10": 3.28, "RPBE": 3.48}, "deepest_minimum_over_the_solid_metal_eV": {"rev-vdW-DF2": -0.63}, "top_over_the_solid_metal_eV": {"rev-vdW-DF2": 5.77}}, "agreement": {"barrier_from_above": "The 3 functionals span 0.28 eV (4% of rev-vdW-DF2's value), and agree on the sign.", "binding_energy": "The 3 functionals span 0.78 eV (21% of rev-vdW-DF2's value), and agree on the sign.", "top_over_the_free_atom": "The 3 functionals span 0.86 eV (33% of rev-vdW-DF2's value), and agree on the sign."}, "rates": {"about": "log₁₀ of the passages a second of an atom at the upper landing, by Arrhenius's law with an assumed, and not calculated, attempt frequency of 10¹³ per second. It leaves out getting away on the far side, and the atom's leaving by easier ways.", "at_100_C": {"rev-vdW-DF2": -73.4, "r²SCAN+rVV10": -77.2, "RPBE": -74.4, "spread_in_decades": 3.8}, "at_400_C": {"rev-vdW-DF2": -34.9, "r²SCAN+rVV10": -37.0, "RPBE": -35.4, "spread_in_decades": 2.1}}, "landing_from_above": {"height_A": 3.39, "nearest_neighbours_A": {"S": [2.7, 2.7, 2.71], "Ta": [3.41]}, "guest_hirshfeld_moment_muB": 0.0, "guest_bader_charge_e": 0.98, "largest_move_of_a_sheet_atom_A": 0.08, "cell_moment_muB": {"rev-vdW-DF2": 0.0, "r²SCAN+rVV10": 0.15, "RPBE": 0.0}, "work_function_of_the_upper_face_eV": 5.07}, "top_of_the_path": {"height_A": 0.84, "nearest_neighbours_A": {"S": [2.4, 2.68], "Ta": [2.69, 3.17, 3.25]}, "guest_hirshfeld_moment_muB": 0.0, "guest_bader_charge_e": 0.67, "sheet_bonds_opened": ["S–Ta from 2.48 to 4.05 Å", "S–Ta from 2.48 to 4.93 Å", "S–Ta from 2.48 to 4.59 Å", "S–Ta from 2.48 to 4.71 Å"], "sheet_bonds_made": ["S–Ta from 4.14 to 2.38 Å", "S–Ta from 5.33 to 2.71 Å"], "largest_move_of_a_sheet_atom_A": 2.45, "cell_moment_muB": {"rev-vdW-DF2": 0.0, "r²SCAN+rVV10": 0.46, "RPBE": 0.0}, "work_function_of_the_upper_face_eV": 5.62, "energy_of_bending_the_sheet_alone_eV": 6.34}, "path": {"about": "From above to below, in rev-vdW-DF2, without the finer mesh. Energies count from the landing from above, and the images' include the smearing's entropy.", "steps": [{"minimum_eV": 0.0, "height_A": 3.39, "nearest_neighbours_A": {"S": [2.7, 2.7, 2.71], "Ta": [3.41]}}, {"hop": "climbed", "top_eV": 6.46, "images_height_A": [3.39, 3.28, 3.26, 2.57, 0.84, -0.45, -2.09, -3.45, -3.39], "images_eV": [0.02, 2.18, 4.51, 5.23, 6.45, 6.12, 5.03, 2.44, 0.02], "images_cell_moment_muB": [0, 0, 0, 0, 0, 0, 0, 0, 0]}, {"minimum_eV": 0.0, "height_A": -3.39, "nearest_neighbours_A": {"S": [2.7, 2.7, 2.71], "Ta": [3.41]}}], "higher_paths_tops_eV": [7.37, 8.07]}, "structures": {"about": "Cartesian positions in Å, from rev-vdW-DF2, of the guest and of 24 of the sheet's atoms about its way.", "cell": [[13.302, 0.0, 0.0], [-6.651, 11.52, 0.0], [0.0, 0.0, 17.0]], "empty": ["Ta 0.00 1.92 0.00", "S 1.66 0.96 1.57", "S 1.66 0.96 -1.57", "S 0.00 3.84 1.57", "S 0.00 3.84 -1.57", "Ta 3.34 -3.84 0.00", "Ta 1.66 -0.96 0.00", "S 3.32 -1.92 1.56", "S 3.32 -1.92 -1.56", "Ta 3.31 1.92 0.00", "Ta 5.00 -0.98 0.00", "S -1.67 -4.80 1.57", "S -1.67 -4.80 -1.56", "S -3.33 -1.92 1.57", "S -3.33 -1.92 -1.57", "Ta -3.33 1.92 0.00", "S -1.66 0.96 1.57", "S -1.66 0.96 -1.57", "Ta -0.01 -3.83 0.00", "S 1.66 -4.80 1.55", "S 1.66 -4.80 -1.55", "Ta -1.67 -0.96 0.00", "S 0.00 -1.92 1.57", "S 0.00 -1.92 -1.57"], "landing_from_above": ["Pb 1.66 -0.97 3.40", "Ta -0.06 1.92 -0.01", "S 1.66 1.02 1.56", "S 1.66 0.97 -1.53", "S 0.00 3.84 1.55", "S 0.00 3.83 -1.56", "Ta 3.29 -3.90 -0.01", "Ta 1.66 -0.95 -0.01", "S 3.38 -1.95 1.56", "S 3.33 -1.93 -1.52", "Ta 3.38 1.91 -0.01", "Ta 5.01 -0.90 -0.01", "S -1.66 -4.80 1.56", "S -1.66 -4.79 -1.57", "S -3.33 -1.93 1.55", "S -3.32 -1.93 -1.56", "Ta -3.31 1.90 0.00", "S -1.68 0.97 1.60", "S -1.67 0.96 -1.59", "Ta 0.03 -3.90 -0.01", "S 1.66 -4.81 1.60", "S 1.66 -4.80 -1.60", "Ta -1.69 -0.90 -0.01", "S -0.05 -1.95 1.55", "S -0.01 -1.93 -1.52"], "top_of_the_path": ["Pb 1.06 -1.28 1.27", "Ta 0.10 1.91 -0.05", "S 2.08 1.19 1.72", "S 1.65 0.93 -1.64", "S 0.01 3.78 1.54", "S -0.10 3.80 -1.60", "Ta 3.32 -3.96 0.50", "Ta 3.73 -0.91 1.32", "S 3.50 -2.63 2.81", "S 3.38 -1.85 -0.88", "Ta 3.25 2.08 -0.35", "Ta 5.41 -0.61 -0.99", "S -1.96 -4.97 1.58", "S -1.70 -4.69 -1.59", "S -3.75 -1.95 1.52", "S -3.34 -1.92 -1.65", "Ta -3.37 1.91 -0.07", "S -1.63 0.97 1.55", "S -1.61 0.89 -1.51", "Ta -0.23 -3.99 0.23", "S 1.48 -4.91 1.81", "S 1.66 -4.59 -1.27", "Ta -1.97 -1.01 0.13", "S -0.93 -2.33 2.11", "S -0.06 -1.90 -1.08"]}, "run_times": ["relaxation with rev-vdW-DF2 in our DFT code (3 atoms): 9 s on 8 vCPUs (AMD EPYC).", "starting structures, relaxed by the learned potential PET-MAD-S 1.6 (48 atoms): 29 s on 4 vCPUs (AMD EPYC).", "rev-vdW-DF2 relaxations in our DFT code, with searches for lower electronic states, 6 runs (48 to 49 atoms): 63 to 156 s each on 16 vCPUs (AMD EPYC, Intel Xeon).", "a search for resting places and paths, by the learned potential PET-MAD-S 1.6 (49 atoms): 479 s on 8 vCPUs (AMD EPYC).", "rev-vdW-DF2 climbing elastic band in our DFT code, with a search for lower electronic states at its top, 3 runs (49 atoms): 483 to 597 s each on 16 vCPUs (AMD EPYC, Intel Xeon).", "single points in our DFT code, with searches for lower electronic states, by rev-vdW-DF2, r²SCAN+rVV10, RPBE, 4 runs (1 to 49 atoms): 128 to 1,698 s each on 16 vCPUs (AMD EPYC, Intel Xeon).", "single points in our DFT code, with searches for lower electronic states, by rev-vdW-DF2 (48 atoms): 101 s on 16 vCPUs (AMD EPYC).", "rev-vdW-DF2 relaxation of the solid metal in our DFT code (1 atoms): 15 s on 8 vCPUs (AMD EPYC)."]}